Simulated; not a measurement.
{"formula": "Pd8Sb2S", "space_group": "C2/m", "property": "relaxed structure and formation energy", "method": {"name": "r²SCAN", "program": "dft", "known_error": "On compounds other than oxides and halides in our tests, it missed measured formation enthalpies by 0.06 eV per atom and volumes by 1.6% on average. Its competing phases and elements may have used any of our builds. Put on one zero, their energies agreed within 0.13 meV per atom in nine of ten, but about one magnetic run in fifty ended in another state."}, "notes": ["The values with spin–orbit coupling rest on a further run, with no atom moved. All the others leave it out.", "The hull is built from a list of measured and predicted phases of these elements, in the same method. Most of those were relaxed by a learned potential and then loosely by DFT, which in a few left the potential's cell as it was.", "In our tests the cohesive energies of 22 transition metals missed by 0.4 eV per atom on average, and a compound carries its elements' errors in proportion.", "The states at the Fermi level are averaged over about 0.1 eV.", "A label such as Pd1 counts that element's sites, in the structure's order.", "Our list of phases has no other structure of this formula, so none was compared."], "caution": "Some of these results are doubtful; see the notes after them.", "values": {"formation_energy_eV_per_atom": -0.331, "energy_above_hull_meV_per_atom": 72, "cohesive_energy_eV_per_atom": 4.04, "band_gap_eV": 0.0, "states_at_fermi_level_per_eV_per_atom": 0.35, "unenhanced_sommerfeld_coefficient_mJ_per_K2_per_mol_of_atoms": 0.84, "density_g_per_cm3": 10.44, "volume_Å3_per_atom": 16.29, "magnetic_order": "none", "formation_energy_with_spin_orbit_eV_per_atom": -0.324, "band_gap_with_spin_orbit_eV": 0.0, "states_at_fermi_level_with_spin_orbit_per_eV_per_atom": 0.36, "dimensions_of_bonding": 3, "is_polar": false, "nearest_neighbours_Å": {"Pd–S": 2.35, "Pd–Sb": 2.61}, "neighbours": {"Pd1": "1 S at 2.35 Å, 2 Sb at 2.73 Å and 6 Pd at 2.78 to 2.94 Å", "Pd2": "1 S at 2.39 Å, 3 Sb (1 at 2.72 and 2 at 2.76 Å) and 6 Pd at 2.82 to 2.94 Å", "Pd3": "3 Sb (1 at 2.64 and 2 at 2.82 Å) and 8 Pd at 2.82 to 3.14 Å", "Pd4": "2 Sb at 2.61 and 3.13 Å, 2 S at 2.63 Å and 8 Pd at 2.78 to 3.16 Å", "Sb": "10 Pd at 2.61 to 3.13 Å", "S": "8 Pd (2 at 2.35, 2 at 2.39 and 4 at 2.63 Å) [SPd₈ cube]"}, "lowest_mixture_of_other_formulas": [{"formula": "Pd20Sb7", "space_group": "R-3", "share_of_atoms": 0.491, "formation_energy_eV_per_atom": -0.439, "structure_is_from": "the Materials Project"}, {"formula": "Pd5Sb", "space_group": "C2/m", "share_of_atoms": 0.327, "formation_energy_eV_per_atom": -0.315, "structure_is_by_analogy": true}, {"formula": "PdS", "space_group": "P4_2/m", "share_of_atoms": 0.182, "formation_energy_eV_per_atom": -0.467, "structure_is_from": "the Materials Project"}], "energy_above_that_mixture_meV_per_atom": 72}, "structure": {"cell": {"a": 14.618, "b": 4.428, "c": 5.929, "beta": 110.95}, "sites": [["Pd", "4i", 0.1037, 0, 0.4087], ["Pd", "4i", 0.1517, 0, 0.9342], ["Pd", "4i", 0.3022, 0, 0.7404], ["Pd", "4i", 0.4851, 0, 0.2228], ["Sb", "4i", 0.3239, 0, 0.3176], ["S", "2a", 0, 0, 0]], "relaxed_in": "r²SCAN", "before_relaxation": {"source": "a guess, made by putting other elements into a known structure and scaling its cell", "space_group": "C2/m", "cell": {"a": 14.924, "b": 4.099, "c": 6.477, "beta": 112.74}, "sites": [["Pd", "4i", 0.0936, 0, 0.466], ["Pd", "4i", 0.176, 0, 0.9533], ["Pd", "4i", 0.3097, 0, 0.7012], ["Pd", "4i", 0.4648, 0, 0.247], ["Sb", "4i", 0.3136, 0, 0.3203], ["S", "2a", 0, 0, 0]]}}, "notes_on_the_results": {"notes": ["DFT reaches this structure both by itself and after a learned potential has taken the relaxation's first steps. No distortion of lower symmetry was looked for, except any that an order of spins or orbitals brings, so the crystal may be unstable against one.", "The crystal's relaxation moved far from the starting structure.", "The formation energy is relative to fcc Pd (ferromagnetic in r²SCAN, unlike the real metal; the moments lower that metal by about 10 meV per Pd atom), rhombohedral Sb and orthorhombic S₈.", "No lower state came from starting with parallel spins."]}, "run_times": {"relaxation_and_ground_state": ["The learned potential PET-MAD, first guess at the structure, which DFT may not use (11 atoms): 16 s on 4 vCPUs (AMD EPYC).", "r²SCAN single point, 3 runs (11 atoms): from 9 s (48 k-points, spin-polarised) to 18 s (200 k-points, light settings) on 4 vCPUs (AMD EPYC), summing to 37 s.", "r²SCAN single point, 3 runs (11 atoms): from 9 s (200 k-points, spin-polarised, light settings) to 15 s (540 k-points) on 16 vCPUs (AMD EPYC), summing to 33 s.", "r²SCAN relaxation, 3 runs (11 atoms): from 7 s (80 k-points, 3 steps) to 18 s (243 k-points, 5 steps) on 16 vCPUs (AMD EPYC), summing to 36 s.", "r²SCAN single point with band energies (11 atoms, 243 k-points, bands at 372 k-points): 16 s on 16 vCPUs (AMD EPYC).", "r²SCAN single point with density of states (11 atoms, 135 k-points, 1,080-point k-mesh for the density of states): 10 s on 16 vCPUs (AMD EPYC).", "r²SCAN+SOC single point with density of states (11 atoms, 135 k-points, 1,080-point k-mesh for the density of states): 55 s on 16 vCPUs (AMD EPYC).", "Together these used 44 vCPU-minutes."]}}